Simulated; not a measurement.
{"formula": "Ni2MnGa", "space_group": "Fm-3m", "property": "relaxed structure and ground state", "method": {"name": "r²SCAN+D3", "program": "dft", "in_general": "The crystal is relaxed with density functional theory in a plane-wave PAW code, using r²SCAN+D3, with spin. That is r²SCAN, a meta-GGA functional, with the D3(BJ) correction for dispersion forces. DFT starts from a learned potential's guess (PET-MAD or PET-OMat) where that lies near the starting structure, and from the starting structure too where the guess goes far. A few collinear magnetic orders are tried wherever a moment survives, and the relaxation keeps the starting symmetry unless such an order lowers it. All this is at 0 K, for perfectly ordered crystals, without zero-point energy, spin–orbit coupling or a Hubbard U. D3 adds an attraction between pairs of atoms, whose strength goes by their elements and their numbers of neighbours. It is used with Becke–Johnson damping and without its three-body term. D4 has one, but its pair terms differ too, since they depend on charges and have other fitted numbers. In the binding between layers, chains or molecules, that difference outweighed the triples in about half of 38 crystals that we compared. For some elements the pairs' strength can change abruptly with the number of neighbours, which put steps of up to 75 meV per atom in the energies of their measured crystals as we scaled the cells. Such steps turned up with Cr, Mn, Fe, Co, Ni, Ge, Mo, Tc, Ru, Pd, In, Sn, W, Re, Tl and Pb, though seldom with some of them.", "caveats": ["In our tests, without D3, r²SCAN made most magnetic metals' net moments too large, a few by over half. A weak moment can be several times too large, and even a large one may not be real."]}, "notes": ["In our tests, without D3, r²SCAN made most magnetic metals' net moments too large, a few by over half. A weak moment can be several times too large, and even a large one may not be real.", "The dispersion term of r²SCAN+D3 can change abruptly with an atom's number of neighbours. As we scaled measured crystals' cells, this put steps of up to 75 meV per atom in the energies of some with Mn, and of up to 15 meV per atom in the energies of some with Ni. We didn't check this crystal or its elements' references for such a step. One could make its cell and energy wrong."], "structure": {"cell": {"a": 5.739}, "sites": [["Ni", "8c", 0.25, 0.25, 0.25], ["Mn", "4a", 0, 0, 0], ["Ga", "4b", 0.5, 0.5, 0.5]], "relaxed_in": "r²SCAN+D3", "starting_structure": "a calculated one from the Materials Project", "before_relaxation": {"space_group": "Fm-3m", "cell": {"a": 5.768}, "sites": [["Ni", "8c", 0.25, 0.25, 0.25], ["Mn", "4a", 0, 0, 0], ["Ga", "4b", 0.5, 0.5, 0.5]]}}, "values": {"volume_Å3_per_atom": 11.81, "density_g_per_cm3": 8.51, "formation_energy_eV_per_atom": -0.394, "band_gap_eV": 0.0, "magnetic_order": "ferromagnetic", "net_spin_moment_μB_per_formula_unit": 4.69, "largest_atomic_spin_moment_μB": 3.62}, "notes_on_the_results": {"notes": ["Relaxed Ni₂MnGa: space group Fm-3m, 4 atoms in the primitive cell, 11.81 Å³ per atom, 8.51 g/cm³", "Neighbours: Ni has 4 Mn at 2.49 Å, 4 Ga at 2.49 Å and 6 Ni at 2.87 Å. Mn has 8 Ni at 2.49 Å and 6 Ga at 2.87 Å. Ga has 8 Ni at 2.49 Å and 6 Mn at 2.87 Å.", "Formation energy: −0.394 eV per atom, from ferromagnetic fcc Ni (space group Fm-3m), antiferromagnetic δ-Mn (space group Im-3m, not its usual form) and α-Ga (space group Cmce).", "Magnetism: ferromagnetic, with a net moment of 4.69 μB per formula unit (μ₀M = 1.156 T). The moments within atomic spheres, whose radii are about 0.4 of each atom's shortest bond and so grow with it, are Ni 0.55, Mn 3.62, Ga −0.03 μB.", "This is the lowest state found from six collinear starts. On the structure relaxed from parallel spins, rougher runs with fewer k-points give the states these energies in meV per Ni or Mn atom, by the share of Mn–Mn pairs that are opposed: parallel, 0; 1/4 at 4.06 Å and half at 5.74 Å, +21; half at 4.06 Å and all at 5.74 Å, +42; 2/3 at 4.06 Å and 1/3 at 5.74 Å, +48. With each relaxed and with the full k-points, the best other state of short period lies 40 meV per Ni or Mn atom higher. An order that turns over less often, as with two layers up and two down, or unevenly, as with one spin in four, lies closer to parallel spins, at +22 meV per Ni or Mn atom with the full k-points, but isn't counted as the best other state. The list leaves out further states, from +53 up.", "Band gap (r²SCAN+D3): none, so it is a metal. The density of states at the Fermi level, averaged over about 0.1 eV, is 0.79 per eV per atom. Its spin polarisation is 56%, in favour of the minority spin."]}, "run_times": {"this_calculation": ["r²SCAN+D3 single point, 9 runs (spin-polarised): from 5 s (4 atoms, 9×9×9 k-mesh, light settings) to 44 s (8 atoms, 864 k-points) on 4 vCPUs, summing to 2.5 min.", "r²SCAN+D3 single point, 2 runs (16 atoms, spin-polarised): 31 s (256 k-points, light settings) and 46 s (432 k-points) on 16 vCPUs (Intel Xeon).", "r²SCAN+D3 relaxation (4 atoms, 9×9×9 k-mesh, spin-polarised, 4 steps): 32 s on 4 vCPUs (Intel Xeon).", "r²SCAN+D3 relaxation, 3 runs (spin-polarised): from 15 s (4 atoms, 16×16×16 k-mesh, 4 steps) to 56 s (16 atoms, 256 k-points, 5 steps) on 16 vCPUs (AMD EPYC), summing to 89 s.", "r²SCAN+D3 single point with band energies (4 atoms, 16×16×16 k-mesh, bands at 145 k-points, spin-polarised): 42 s on 4 vCPUs (Intel Xeon).", "s-dftd3, D3 dispersion energies at several volumes (4 atoms): 1 s on 4 vCPUs (AMD EPYC).", "Together these used 59 vCPU-minutes."]}}